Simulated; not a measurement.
{"material": "amorphous Al₅₂Ca₃₉Ge₉ oxide", "family": "silicate glasses and oxynitrides", "design": {"base": "Al", "second": "Ge", "second_percent": 9, "third": "Ca", "third_percent": 39, "fourth": null, "fourth_percent": 0, "nitrogen": 0}, "nominal_atomic_percent": {"Al": 22.13, "Ca": 16.6, "Ge": 3.83, "O": 57.45}, "method": "One cell of this glass, which learned potentials quenched from the melt and DFT then relaxed. One cell's values scatter about the glass's. Springs kept the hot anions from pairing. So fast a quench leaves more disorder than a real glass has, and the composition may really crystallise or unmix. VASP then calculated the cells in r²SCAN+rVV10 at one k-point, without spin. A cell counts as relaxed if no force is over 0.15 eV/Å. A learned potential proposes how the ions follow a strain or a field, and directions in which it slides are pinned. That can leave one cell's modulus a fifth too high. The moduli are Voigt's averages, an upper bound. Neighbours are counted within 1.32 times the cation's usual distance to its three nearest anions, and their means are over the cations. The mean bond length averages each kind of bond's median. The formation energy is from the elements' crystals and molecules, whose runs had their own cutoff and k-meshes, with no correction. The electrons' responses are plain r²SCAN's. The spectrum is of independent electrons on a finer mesh, with the empty bands raised by HSE06's shift. Tauc's line is fitted where α is 30,000 to 200,000 per cm, and no gap is given where it ends well below the cells' lowest transitions. The index is at 633 nm, from ε∞ in a finite field, with that spectrum's dispersion.", "check_against_measurements": {"summary": "Against measurements on dense films and bulk glasses of oxides and oxynitrides, this method's mean error, and its root-mean-square error in a change, were: density 1% low and 5% (45 cases); Young's modulus 18% low and 21% (29 cases); index 1% high and 3% (34 cases); dielectric constant κ 3% low and 37% (76 cases); Tauc gap 13% low and 23% (31 cases, and 1 with no value). Over amorphous materials of all sorts, they were 1% high and 2% for 50 bond lengths, and 1% high and 13% for 53 coordination numbers. No formation energy or thermal conductivity was compared.", "properties": {"density": {"bar": "met", "least_change_taken_as_resolved": "12%"}, "Young's modulus": {"bar": "missed, with an error in a change of 21% (23% among films), against a bar of 11% and 64% for predicting no change", "least_change_taken_as_resolved": "26%"}, "refractive index": {"bar": "missed, with an error in a change of 4.1% among films, against a bar of 3.5% and 19% for predicting no change", "least_change_taken_as_resolved": "7%"}, "dielectric constant κ": {"bar": "missed, with an error in a change of 37% (45% among films), against a bar of 15% and 90% for predicting no change", "least_change_taken_as_resolved": "57%"}, "Tauc gap": {"bar": "missed, with an error in a change of 23%, against a bar of 9% and 39% for predicting no change", "least_change_taken_as_resolved": "26%"}, "mean bond length": {"bar": "missed, with an error in a change of 2.7% among films, against a bar of 2% and 22% for predicting no change", "least_change_taken_as_resolved": "4%"}, "mean coordination number": {"bar": "missed, with an error in a change of 13% (15% among films), against a bar of 10% and 69% for predicting no change", "least_change_taken_as_resolved": "17%"}}}, "atoms_in_the_cell": {"Al": 22, "Ca": 17, "Ge": 4, "O": 58}, "density_g_per_cm3": 3.098, "mean_coordination": 4.86, "mean_bond_length_angstrom": 2.073, "formation_energy_ev_per_atom": -3.111, "static_dielectric_constant": 9.485, "refractive_index": 1.699, "tauc_gap_ev": 5.033, "electronic_dielectric_constant": 2.828, "hse06_gap_between_levels_at_gamma_ev": 4.642, "failures": ["It gave no elastic constants. They came out unstable, which this method's noise can cause."], "structure_from_the_learned_potential": {"cubic_cell_side_angstrom": 11.004, "positions_angstrom": {"Al": [[9.871, 4.793, 7.725], [5.601, 6.597, 7.063], [8.179, 1.46, 5.659], [6.024, 0.535, 7.01], [5.115, 10.753, 9.459], [10.472, 2.24, 6.77], [0.323, 3.511, 1.869], [8.403, 2.394, 2.413], [6.952, 4.008, 6.581], [2.491, 6.153, 8.12], [9.316, 10.995, 8.591], [7.142, 8.781, 8.551], [0.191, 6.044, 10.488], [7.061, 4.742, 0.969], [0.977, 8.21, 1.47], [7.678, 0.071, 0.289], [5.242, 7.806, 3.947], [9.95, 4.511, 4.707], [0.454, 6.82, 5.895], [1.162, 0.275, 5.346], [7.439, 5.403, 3.726], [10.249, 9.145, 4.312]], "Ca": [[7.056, 10.747, 3.334], [7.859, 8.674, 5.885], [0.074, 8.91, 7.821], [4.222, 3.106, 7.542], [3.623, 10.426, 2.227], [9.106, 7.575, 2.086], [3.377, 9.044, 6.3], [5.739, 2.418, 10.784], [1.953, 3.931, 5.077], [1.443, 3.692, 9.234], [6.319, 8.176, 1.127], [10.594, 10.889, 1.997], [5.135, 3.552, 3.406], [9.508, 2.73, 10.383], [1.805, 10.685, 10.087], [3.42, 5.243, 0.807], [7.789, 5.923, 9.45]], "Ge": [[4.489, 7.952, 9.75], [2.634, 2.222, 0.334], [4.011, 1.106, 4.758], [2.586, 6.562, 3.455]], "O": [[8.409, 0.778, 9.851], [6.27, 7.999, 9.848], [5.159, 1.299, 8.639], [3.445, 7.965, 4.04], [10.691, 5.253, 6.226], [9.341, 3.087, 5.658], [0.118, 3.967, 3.546], [8.186, 4.676, 7.579], [1.169, 1.805, 10.47], [10.908, 10.639, 9.122], [1.841, 5.978, 9.752], [2.548, 0.304, 4.19], [5.025, 1.144, 3.348], [7.212, 10.914, 5.775], [3.772, 9.536, 9.401], [4.22, 7.327, 0.296], [10.998, 8.511, 2.877], [6.349, 6.664, 3.191], [3.487, 5.093, 3.376], [7.762, 4.075, 2.487], [10.032, 2.26, 1.662], [1.519, 10.105, 6.568], [10.839, 7.499, 0.344], [10.345, 8.157, 5.78], [3.86, 2.762, 5.291], [9.052, 5.875, 4.071], [8.718, 9.367, 8.184], [1.575, 9.817, 1.132], [7.659, 6.368, 0.735], [10.521, 3.223, 8.228], [7.378, 1.488, 1.31], [2.07, 3.015, 1.8], [8.468, 9.852, 1.237], [4.488, 0.164, 6.157], [0.103, 4.493, 0.373], [5.457, 9.218, 2.941], [2.022, 6.848, 1.839], [0.983, 1.922, 6.014], [6.674, 4.453, 4.928], [1.593, 7.295, 7.159], [10.131, 5.885, 9.071], [10.82, 10.796, 4.329], [5.402, 4.225, 1.202], [1.336, 6.222, 4.575], [7.115, 7.291, 7.613], [5.569, 4.875, 7.331], [6.752, 2.229, 6.618], [6.052, 10.042, 8.07], [8.559, 9.037, 3.887], [4.14, 7.034, 8.213], [5.436, 7.695, 5.7], [8.251, 1.556, 3.902], [2.515, 4.568, 7.413], [3.465, 3.387, 10.273], [6.053, 10.535, 10.895], [7.574, 3.89, 10.526], [3.691, 0.842, 0.368], [9.35, 0.918, 7.038]]}}, "structure_relaxed_by_dft": {"cubic_cell_side_angstrom": 11.015, "positions_angstrom": {"Al": [[9.87, 4.785, 7.737], [5.604, 6.6, 7.068], [8.192, 1.462, 5.663], [6.031, 0.536, 7.015], [5.116, 10.767, 9.466], [10.491, 2.229, 6.778], [0.325, 3.516, 1.876], [8.407, 2.402, 2.417], [6.95, 4.01, 6.589], [2.494, 6.164, 8.136], [9.322, 11.005, 8.596], [7.149, 8.791, 8.555], [0.192, 6.053, 10.506], [7.062, 4.747, 0.968], [0.986, 8.225, 1.471], [7.682, 0.068, 0.291], [5.242, 7.809, 3.95], [9.967, 4.509, 4.722], [0.453, 6.818, 5.916], [1.172, 0.282, 5.337], [7.446, 5.409, 3.731], [10.266, 9.151, 4.315]], "Ca": [[7.066, 10.754, 3.348], [7.873, 8.676, 5.885], [0.087, 8.951, 7.799], [4.211, 3.112, 7.572], [3.645, 10.45, 2.219], [9.126, 7.587, 2.078], [3.391, 9.063, 6.304], [5.743, 2.415, 10.804], [1.966, 3.936, 5.078], [1.423, 3.71, 9.25], [6.327, 8.174, 1.139], [10.598, 10.907, 2.009], [5.141, 3.562, 3.407], [9.508, 2.728, 10.4], [1.8, 10.7, 10.103], [3.423, 5.245, 0.812], [7.792, 5.923, 9.463]], "Ge": [[4.497, 7.957, 9.763], [2.633, 2.234, 0.329], [4.026, 1.113, 4.757], [2.58, 6.572, 3.464]], "O": [[8.419, 0.771, 9.864], [6.281, 8.022, 9.866], [5.159, 1.298, 8.639], [3.447, 7.974, 4.047], [10.698, 5.254, 6.243], [9.363, 3.079, 5.667], [0.125, 3.968, 3.554], [8.183, 4.683, 7.585], [1.155, 1.814, 10.486], [10.924, 10.661, 9.113], [1.844, 5.992, 9.769], [2.554, 0.319, 4.179], [5.044, 1.151, 3.341], [7.225, 10.924, 5.784], [3.775, 9.545, 9.417], [4.233, 7.323, 0.301], [0.004, 8.524, 2.88], [6.348, 6.664, 3.189], [3.489, 5.101, 3.388], [7.76, 4.081, 2.488], [10.039, 2.272, 1.666], [1.536, 10.121, 6.557], [10.854, 7.51, 0.351], [10.361, 8.162, 5.782], [3.877, 2.772, 5.298], [9.062, 5.87, 4.084], [8.727, 9.375, 8.193], [1.579, 9.836, 1.135], [7.669, 6.372, 0.736], [10.523, 3.214, 8.237], [7.394, 1.494, 1.303], [2.075, 3.033, 1.801], [8.471, 9.858, 1.24], [4.5, 0.159, 6.154], [0.111, 4.5, 0.379], [5.467, 9.223, 2.945], [2.023, 6.855, 1.839], [0.994, 1.924, 6.016], [6.682, 4.455, 4.933], [1.591, 7.306, 7.179], [10.138, 5.858, 9.098], [10.834, 10.805, 4.333], [5.401, 4.226, 1.199], [1.331, 6.226, 4.59], [7.115, 7.299, 7.623], [5.563, 4.878, 7.333], [6.767, 2.229, 6.627], [6.055, 10.052, 8.078], [8.575, 9.042, 3.887], [4.147, 7.037, 8.222], [5.44, 7.695, 5.703], [8.256, 1.56, 3.904], [2.507, 4.578, 7.426], [3.462, 3.399, 10.268], [6.054, 10.559, 10.906], [7.576, 3.892, 10.537], [3.693, 0.849, 0.358], [9.366, 0.907, 7.041]]}}, "run_times": ["melt and quench on the learned potential PET-MAD-S 1.6 (with VASP's single points, to correct its pressure), 6 runs (98 to 101 atoms): 3,943 to 7,319 s each on 4 vCPUs (AMD EPYC, Intel Xeon).", "r²SCAN+rVV10 relaxation in VASP, 6 runs (98 to 101 atoms): 380 to 1,395 s each on 16 vCPUs (AMD EPYC, Intel Xeon).", "r²SCAN response to a field in VASP, 4 runs (99 to 101 atoms): 1,224 to 2,472 s each on 16 vCPUs (AMD EPYC, Intel Xeon).", "r²SCAN+rVV10 force constants in VASP, 4 runs (99 to 101 atoms): 1,321 to 1,486 s each on 16 vCPUs (AMD EPYC).", "r²SCAN+rVV10 elastic constants in VASP, 5 runs (98 to 101 atoms): 1,530 to 2,615 s each on 16 vCPUs (AMD EPYC, Intel Xeon).", "HSE06 levels in VASP, 4 runs (99 to 101 atoms): 141 to 243 s each on 16 vCPUs (AMD EPYC).", "r²SCAN optical spectrum in VASP, 4 runs (99 to 101 atoms): 623 to 701 s each on 16 vCPUs (AMD EPYC, Intel Xeon).", "r²SCAN+rVV10 elastic constants in VASP, with no result: 1,983 s on 16 vCPUs (AMD EPYC)."]}